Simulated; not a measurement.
{"formula": "Pd5CdSe", "space_group": "P4/mmm", "property": "relaxed structure and formation energy", "method": {"name": "r²SCAN", "program": "dft", "known_error": "On alloys and other crystals with few anions or none in our tests, it missed measured formation enthalpies by 0.05 eV per atom and volumes by 1.5% on average. Its competing phases and elements may have used one too. Put on one zero, their energies agreed within 0.13 meV per atom in nine of ten, but about one magnetic run in fifty ended in another state."}, "notes": ["A learned potential took the relaxation's first steps, and DFT finished it. No distortion of lower symmetry was looked for, except any that an order of spins or orbitals brings, so the crystal may be unstable against one.", "The hull is built from a list of measured and predicted phases of these elements, in the same method. Most of those were relaxed by a learned potential and then loosely by DFT, which in a few left the potential's cell as it was.", "In our tests the cohesive energies of 22 transition metals missed by 0.4 eV per atom on average, and a compound carries its elements' errors in proportion.", "The states at the Fermi level are averaged over about 0.1 eV.", "A label such as Pd1 counts that element's sites, in the structure's order.", "Our list of phases has no other structure of this formula, so none was compared."], "values": {"formation_energy_eV_per_atom": -0.322, "energy_above_hull_meV_per_atom": 0, "cohesive_energy_eV_per_atom": 3.76, "band_gap_eV": 0.0, "states_at_fermi_level_per_eV_per_atom": 0.34, "unenhanced_sommerfeld_coefficient_mJ_per_K2_per_mol_of_atoms": 0.8, "density_g_per_cm3": 10.47, "volume_Å3_per_atom": 16.39, "magnetic_order": "none", "dimensions_of_bonding": 3, "is_polar": false, "nearest_neighbours_Å": {"Pd–Se": 2.53, "Pd–Cd": 2.84, "Pd–Pd": 2.84}, "neighbours": {"Pd1": "8 Pd at 2.84 Å and 4 Cd at 2.85 Å [cuboctahedron]", "Pd2": "2 Se at 2.53 Å (105° apart), 7 Pd (2 at 2.84, 4 at 2.85 and 1 at 3.07 Å) and 2 Cd at 2.84 Å", "Cd": "12 Pd (8 at 2.84 and 4 at 2.85 Å) [cuboctahedron]", "Se": "8 Pd at 2.53 Å [SePd₈ cube]"}, "lowest_mixture_of_other_formulas": [{"formula": "Pd3Cd", "space_group": "I4/mmm", "share_of_atoms": 0.571, "formation_energy_eV_per_atom": -0.3, "structure_is_from": "the Materials Project"}, {"formula": "Pd7Se4", "space_group": "P2_12_12", "share_of_atoms": 0.349, "formation_energy_eV_per_atom": -0.302, "structure_is_from": "the Materials Project"}, {"formula": "Pd4Se", "space_group": "P-42_1c", "share_of_atoms": 0.079, "formation_energy_eV_per_atom": -0.174, "structure_is_from": "the Materials Project"}], "energy_above_that_mixture_meV_per_atom": -31}, "structure": {"cell": {"a": 4.027, "c": 7.075}, "sites": [["Pd", "1a", 0, 0, 0], ["Pd", "4i", 0, 0.5, 0.2834], ["Cd", "1c", 0.5, 0.5, 0], ["Se", "1b", 0, 0, 0.5]], "relaxed_in": "r²SCAN", "before_relaxation": {"source": "a calculated one from the Materials Project", "space_group": "P4/mmm", "cell": {"a": 4.034, "c": 7.089}, "sites": [["Pd", "1a", 0, 0, 0], ["Pd", "4i", 0, 0.5, 0.2844], ["Cd", "1c", 0.5, 0.5, 0], ["Se", "1b", 0, 0, 0.5]]}}, "notes_on_the_results": {"notes": ["The formation energy is relative to fcc Pd (ferromagnetic in r²SCAN, unlike the real metal; the moments lower it by about 10 meV per atom), hcp Cd and trigonal Se.", "The relaxed crystal is itself among the listed phases, one from the Materials Project, and the Materials Project or the COD lists a sample in its space group.", "No lower state came from starting with parallel spins."]}, "run_times": {"relaxation_and_ground_state": ["r²SCAN single point, 5 runs (7 atoms): from 7 s (72 k-points, spin-polarised) to 15 s (720 k-points) on 4 vCPUs (AMD EPYC), summing to 54 s.", "r²SCAN relaxation (7 atoms, 384 k-points, 4 steps): 12 s on 4 vCPUs (AMD EPYC).", "r²SCAN single point with band energies (7 atoms, 384 k-points, bands at 175 k-points): 9 s on 4 vCPUs (AMD EPYC).", "Together these used 5.0 vCPU-minutes."]}}